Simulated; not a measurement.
{"formula": "Sc2GeAs", "space_group": "Cmcm", "property": "electron–phonon coupling and superconductivity", "method": {"name": "Harmonic phonons and their coupling to the electrons by linear response in r²SCAN, without spin–orbit coupling, and then the isotropic Eliashberg equations, with an assumed μ* of 0.13, the conventional value (arXiv:cond-mat/9604124), which we take at the phonons' root mean square energy", "program": "dft", "known_error": "In our tests on 39 superconductors it gave 0.3 to 5.5 times the measured transition temperature, and typically 1.3 times, on 20 its λ was typically 1.5 times the value inferred from experiment, and a few metals that hardly superconduct, or don't, got transitions of up to 12 K."}, "notes": ["The mesh of phonons stands for a supercell 11 Å wide. The electrons' smearing of 0.4 eV, with which the phonons were calculated, can hide a weak charge-density wave. For the sums over the Fermi surface, the phonons and their coupling were interpolated onto a much denser mesh.", "A transition temperature of zero means that none was found down to 0.1 K."], "caution": "Some of these results are doubtful; see the notes after them.", "structure": {"cell": {"a": 3.963, "b": 21.095, "c": 3.81}, "sites": [["Sc", "4c", 0, 0.0634, 0.25], ["Sc", "4c", 0, 0.315, 0.25], ["Ge", "4c", 0, 0.4555, 0.25], ["As", "4c", 0, 0.1874, 0.25]], "relaxed_in": "r²SCAN", "starting_structure": "a calculated one from the Alexandria database"}, "values": {"electron_phonon_coupling_lambda": 0.27, "lambda_by_the_element_that_moves": {"Sc": 0.11, "Ge": 0.11, "As": 0.06}, "three_lowest_branches_share_of_lambda_percent": 31, "most_strongly_coupled_share_of_the_zone_that_gives_half_of_lambda_percent": 34, "superconducting_temperature_K": 0.0, "superconducting_temperature_at_other_mu_star_K": {"0.10": 0, "0.16": 0}, "superconducting_temperature_anisotropic_K": 0.0, "sommerfeld_coefficient_with_phonon_enhancement_mJ_per_K2_per_mol_of_formula_units": 3.8, "states_of_both_spins_at_fermi_level_per_eV_per_atom": 0.32, "plasma_energy_eV": 2.9, "root_mean_square_fermi_speed_1e6_m_per_s": 0.45, "coupling_weighted_logarithmic_mean_phonon_energy_meV": 18, "coupling_weighted_root_mean_square_phonon_energy_meV": 21, "lambda_times_mean_square_phonon_energy_meV2": 120, "phonon_energy_below_which_half_of_lambda_lies_meV": 18, "highest_phonon_energy_meV": 37}, "ground_state": {"method": "r²SCAN", "program": "dft", "energy_above_hull_meV_per_atom": 12, "magnetic_order": "none"}, "notes_on_the_results": {"notes": ["With an eighth of the points on the mesh for the Fermi surface, λ comes out within 1%. The full mesh's density of states is within 3% of the converged one. The phonons' own mesh wasn't refined. The phonons were calculated directly at none of the wavevectors that would double the primitive cell, so an instability there could be missed."]}, "run_times": {"this_property": ["r²SCAN single point, 2 runs (8 atoms): 5 s (60 k-points) and 14 s (640 k-points) on 4 vCPUs.", "r²SCAN relaxation (8 atoms, 240 k-points, 2 steps): 12 s on 4 vCPUs (AMD EPYC).", "r²SCAN DFPT electron–phonon coupling with its ground state, Boltzmann resistivity and Eliashberg equations (8 atoms, 243 k-points, 9-point q-mesh, 4,608-point fine k- and q-mesh): 25 min on 60 vCPUs (Intel Xeon).", "Together these used 25 vCPU-hours."]}}